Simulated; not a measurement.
{"material": "amorphous Al₄₄Zn₃₀Hf₂₆ oxide", "family": "optical oxide films and glasses", "design": {"base": "Al", "second": "Zn", "second_percent": 30, "third": "Hf", "third_percent": 26, "fourth": null, "fourth_percent": 0}, "nominal_atomic_percent": {"Al": 17.74, "Hf": 10.48, "O": 59.68, "Zn": 12.1}, "method": "The learned potential PET-MAD-S 1.6 cooled 6 melts of about 101 atoms (starting temperature 3700 to 4300 K) at 82 to 94 K/ps, with its pressure corrected to DFT's, to 45% of their starting temperature, and then to 300 K in a few ps. r²SCAN+rVV10 then relaxed each glass's atoms and volume at 0 K. Springs kept the hot anions from pairing. So fast a quench leaves more disorder than a real glass has, and the composition may really crystallise or unmix. VASP then calculated the cells in r²SCAN+rVV10 at one k-point, without spin. A cell counts as relaxed if no force is over 0.15 eV/Å. A learned potential proposes how the ions follow a strain or a field, and directions in which it slides are pinned. That can leave one cell's modulus a fifth too high. The moduli are Voigt's averages, an upper bound. Neighbours are counted within 1.32 times the cation's usual distance to its three nearest anions, and their means are over the cations. The mean bond length averages each kind of bond's median. The formation energy is from the elements' crystals and molecules, whose runs had their own cutoff and k-meshes, with no correction. The electrons' responses are plain r²SCAN's. The spectrum is of independent electrons on a finer mesh, with the empty bands raised by HSE06's shift. Tauc's line is fitted where α is 30,000 to 200,000 per cm, and no gap is given where it ends well below the cells' lowest transitions. The index is at 633 nm, from ε∞ in a finite field, with that spectrum's dispersion.", "check_against_measurements": {"summary": "Against measurements on dense films and bulk glasses of oxides and oxynitrides, this method's mean error, and its root-mean-square error in a change, were: density 1% low and 5% (45 cases); Young's modulus 18% low and 21% (29 cases); index 1% high and 3% (34 cases); dielectric constant κ 3% low and 37% (76 cases); Tauc gap 13% low and 23% (31 cases, and 1 with no value). Over amorphous materials of all sorts, they were 1% high and 2% for 50 bond lengths, and 1% high and 13% for 53 coordination numbers. No formation energy or thermal conductivity was compared.", "properties": {"density": {"bar": "met", "least_change_taken_as_resolved": "12%"}, "Young's modulus": {"bar": "missed, with an error in a change of 21% (23% among films), against a bar of 11% and 64% for predicting no change", "least_change_taken_as_resolved": "26%"}, "refractive index": {"bar": "missed, with an error in a change of 4.1% among films, against a bar of 3.5% and 19% for predicting no change", "least_change_taken_as_resolved": "7%"}, "dielectric constant κ": {"bar": "missed, with an error in a change of 37% (45% among films), against a bar of 15% and 90% for predicting no change", "least_change_taken_as_resolved": "57%"}, "Tauc gap": {"bar": "missed, with an error in a change of 23%, against a bar of 9% and 39% for predicting no change", "least_change_taken_as_resolved": "26%"}, "mean bond length": {"bar": "missed, with an error in a change of 2.7% among films, against a bar of 2% and 22% for predicting no change", "least_change_taken_as_resolved": "4%"}, "mean coordination number": {"bar": "missed, with an error in a change of 13% (15% among films), against a bar of 10% and 69% for predicting no change", "least_change_taken_as_resolved": "17%"}}}, "density_g_per_cm3": {"mean": 5.832, "standard_error": 0.058, "cells": 6}, "youngs_modulus_gpa": {"mean": 139.589, "standard_error": 5.882, "cells": 6}, "refractive_index": {"mean": 1.886, "standard_error": 0.003, "cells": 4}, "static_dielectric_constant": {"mean": 12.703, "standard_error": 0.174, "cells": 4}, "tauc_gap_ev": {"mean": 4.722, "standard_error": 0.089, "cells": 4}, "mean_coordination": {"mean": 4.902, "standard_error": 0.034, "cells": 6}, "mean_bond_length_angstrom": {"mean": 1.948, "standard_error": 0.003, "cells": 6}, "formation_energy_ev_per_atom": {"mean": -2.975, "standard_error": 0.004, "cells": 6}, "reuss_lower_bound_on_youngs_modulus_gpa": 131.427, "neighbours": {"Al": {"O": {"number": 4.472, "median_distance_angstrom": 1.792}}, "Hf": {"O": {"number": 6.234, "median_distance_angstrom": 2.102}}, "O": {"Al": {"number": 1.331, "median_distance_angstrom": 1.792}, "Hf": {"number": 1.099, "median_distance_angstrom": 2.102}, "Zn": {"number": 0.879, "median_distance_angstrom": 1.992}}, "Zn": {"O": {"number": 4.37, "median_distance_angstrom": 1.992}}}, "spectrum": {"note": "Near and below the gap it includes the defect states that so fast a quench leaves.", "photon_energy_ev": [3.7, 4.2, 4.7, 5.2, 5.7, 6.2, 6.7, 7.2, 7.7], "epsilon_2": [0.0, 0.0, 0.042, 0.118, 0.386, 0.697, 1.208, 1.832, 2.546]}, "notes_on_the_results": {"remarks": ["HSE06's highest filled and lowest empty levels at Γ, which may be a defect's, lie 4.71, 4.65, 4.61, 4.63 eV apart in the cells. It puts the six levels on each side of the gap 1.22 eV further apart, on average, than r²SCAN does.", "Tauc's line is fitted to the cells' mean r²SCAN spectrum of independent electrons, raised by that much, where α is 30,000 to 200,000 cm⁻¹. α first reaches 10,000 cm⁻¹ at 4.95 eV and 100,000 cm⁻¹ at 6.25 eV.", "The cells' own indices are 1.891, 1.885, 1.879, 1.889, and those cells' mean density is 5.910 g/cm³."]}, "run_times": ["melt and quench on the learned potential PET-MAD-S 1.6 (with VASP's single points, to correct its pressure), 6 runs (99 to 102 atoms): 7,005 to 9,518 s each on 4 vCPUs (AMD EPYC).", "r²SCAN+rVV10 relaxation in VASP, 6 runs (99 to 102 atoms): 559 to 1,709 s each on 16 vCPUs (AMD EPYC, Intel Xeon).", "r²SCAN response to a field in VASP, 4 runs (99 to 102 atoms): 1,364 to 1,686 s each on 16 vCPUs (AMD EPYC).", "r²SCAN+rVV10 force constants in VASP, 4 runs (99 to 102 atoms): 823 to 1,347 s each on 16 vCPUs (AMD EPYC, Intel Xeon).", "r²SCAN+rVV10 elastic constants in VASP, 6 runs (99 to 102 atoms): 1,846 to 2,462 s each on 16 vCPUs (AMD EPYC, Intel Xeon).", "HSE06 levels in VASP, 4 runs (99 to 102 atoms): 199 to 228 s each on 16 vCPUs (AMD EPYC).", "r²SCAN optical spectrum in VASP, 4 runs (99 to 102 atoms): 517 to 890 s each on 16 vCPUs (AMD EPYC, Intel Xeon)."]}